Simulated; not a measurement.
{"formula": "Sr2YAu4Ga3", "space_group": "P-4m2", "property": "Mössbauer parameters", "of": {"nucleus": "197Au"}, "method": {"name": "r²SCAN", "program": "dft", "known_error": "Those of linear gold(I) were 11 to 38% too small, and those of square-planar gold(III) up to 1.9 mm/s off, most of all where the measured one is near zero."}, "notes": ["Spin–orbit coupling is left out, which can move the gradients at and beside Au. In our tests it moved some heavy elements' by next to nothing, and Bi's in Bi₂Se₃ by over half.", "The line was fitted to shifts from −1.47 to +2.45 mm/s, so one outside that range may be further off."], "structure": {"cell": {"a": 4.529, "c": 11.249}, "sites": [["Sr", "2g", 0, 0.5, 0.274], ["Y", "1a", 0, 0, 0], ["Au", "1c", 0.5, 0.5, 0.5], ["Au", "1d", 0, 0, 0.5], ["Au", "2g", 0, 0.5, 0.8426], ["Ga", "1b", 0.5, 0.5, 0], ["Ga", "2g", 0, 0.5, 0.6165]], "relaxed_in": "r²SCAN", "starting_structure": "a calculated one from the Alexandria database"}, "values": {"sites": {"Au1": {"isomer_shift_mm_per_s": null, "quadrupole_splitting_mm_per_s": 1.06, "Vzz_1e21_V_per_m2": 9.98, "asymmetry": 0, "Vzz_axis": "along c"}, "Au2": {"isomer_shift_mm_per_s": null, "quadrupole_splitting_mm_per_s": 0.86, "Vzz_1e21_V_per_m2": 8.06, "asymmetry": 0, "Vzz_axis": "along c"}, "Au3": {"isomer_shift_mm_per_s": null, "quadrupole_splitting_mm_per_s": 3.03, "Vzz_1e21_V_per_m2": 28.5, "asymmetry": 0.14, "Vzz_axis": "at right angles to c"}}}, "ground_state": {"method": "r²SCAN", "program": "dft", "energy_above_hull_meV_per_atom": 92, "magnetic_order": "none"}, "notes_on_the_results": {"notes": ["The parameters are for atoms at rest. Velocities are for the γ ray of 77.3 keV. The splitting has the sign of eQVzz, for the ground level's tabulated quadrupole moment Q of +547 mb (Stone, IAEA, INDC(NDS)-0833, 2021). A site's number counts its element's sites in the structure's order.", "At Au1 the isomer shift comes out as +3.91 mm/s.", "At Au2 the isomer shift comes out as +3.69 mm/s.", "At Au3 the isomer shift comes out as +5.74 mm/s.", "By Löwdin's projections in the DFT code, Au1's d orbitals hold 9.61 electrons, and dxy + dx²−y² − (dxz + dyz)/2 − dz² is 0.00, with z along the axis of Vzz; Au2's d orbitals hold 9.61 electrons, and dxy + dx²−y² − (dxz + dyz)/2 − dz² is 0.00, with z along the axis of Vzz; Au3's d orbitals hold 9.57 electrons, and dxy + dx²−y² − (dxz + dyz)/2 − dz² is +0.01, with z along the axis of Vzz. These counts move charge from anions to cations, so they compare only between sites with like neighbours, and to about 0.03 electron. A positive imbalance makes Vzz more positive, but uneven p orbitals, which aren't counted, often outweigh it.", "The isomer shift is against a source in Pt, from the density at the nucleus by a straight line that is fitted to the measured shifts of 12 sites. It misses those by nearly a fifth of their range, so the shift isn't given as a value."]}, "run_times": {"this_property": ["r²SCAN single point with electric field gradients (10 atoms, 1,620 k-points): 1.7 min on 4 vCPUs (Intel Xeon).", "r²SCAN single point with electric field gradients on a coarser k-mesh as a check (10 atoms, 784 k-points): 51 s on 4 vCPUs (Intel Xeon).", "r²SCAN single point (10 atoms, 384 k-points): 2.0 min on 4 vCPUs (Intel Xeon).", "Together these used 18 vCPU-minutes."]}}